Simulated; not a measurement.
{"formula": "Sc4GeSbSe2", "space_group": "P2/m", "property": "Bader charges", "method": {"name": "r²SCAN, with Bader's analysis of the density", "program": "our DFT code", "known_error": "In our tests on over 100 crystals, our DFT code's and VASP's mean charges of an element differed by 0.01 e in the median, and by about 0.3 e at most, in perchlorates, where our DFT code's match a calculation with all the electrons."}, "notes": ["Sites are numbered by element in the order of the structure's list, and are given only where an element's atoms differ by 0.05 e or more.", "A Bader charge is not an oxidation state: in a salt it's usually smaller, and in an alloy it also counts how the atoms share the space.", "Our own script averages the atoms' charges, and gives any maximum of the density on a bond between two like atoms of a non-metal or metalloid to those atoms.", "Electrons between the atoms, as in an electride, count as an atom's unless the density has a maximum there.", "The values leave out spin–orbit coupling."], "values": {"mean_charges_e": {"Sc": 1.61, "Ge": -1.91, "Sb": -1.62, "Se": -1.46}, "charges_of_unlike_sites_e": {"Se1": -1.49, "Se2": -1.43}, "mean_basin_volumes_Å3": {"Sc": 11.7, "Ge": 31.5, "Sb": 35.5, "Se": 30.8}}, "structure": {"cell": {"a": 6.872, "b": 3.945, "c": 6.863, "beta": 109.34}, "sites": [["Sc", "2m", 0.2353, 0, 0.7505], ["Sc", "2n", 0.2347, 0.5, 0.2417], ["Ge", "1a", 0, 0, 0], ["Sb", "1e", 0.5, 0.5, 0], ["Se", "1f", 0, 0.5, 0.5], ["Se", "1g", 0.5, 0, 0.5]], "relaxed_in": "r²SCAN", "starting_structure": "a calculated one from the Alexandria database"}, "ground_state": {"method": "r²SCAN", "program": "our DFT code", "energy_above_hull_meV_per_atom": 36, "magnetic_order": "none"}, "run_times": {"this_property": ["Our DFT code, r²SCAN single point with Bader charges (8 atoms, 490 k-points): 11 s on 16 vCPUs (AMD EPYC)."]}}